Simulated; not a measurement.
{"formula": "Rb5KO3", "space_group": "P2/m", "property": "effective masses", "method": {"name": "r²SCAN+rVV10 without spin–orbit coupling or phonons, as the bare bands' conductivity masses, averaged over each edge's carriers at 300 K", "program": "The DFT code and BoltzTraP2 26.3.1", "known_error": "We have no test on bands as narrow as its holes', whose masses depend strongly on the functional, and whose real carriers often hop as small polarons, while in our tests the electrons' masses of 12 semiconductors were 8% off HSE06's."}, "notes": ["A carrier's mass is the harmonic mean over directions.", "The distance to the next band is the least at one k-point, among the states within 0.1 eV of the edge.", "Coordinates of k are in the reciprocal axes of the conventional cell.", "The remaining notes are on the crystal's structure and ground state.", "The gap in r²SCAN+rVV10 is typically 20 to 30% too narrow, by our tests."], "caution": "Some of these results are doubtful; see the notes after them.", "structure": {"cell": {"a": 6.64, "b": 4.685, "c": 14.094, "beta": 90}, "sites": [["Rb", "2m", 0.2582, 0, 0.83], ["Rb", "2m", 0.242, 0, 0.1682], ["Rb", "2m", 0.2507, 0, 0.5016], ["Rb", "2n", 0.2332, 0.5, 0.3355], ["Rb", "2n", 0.2505, 0.5, -0.0012], ["K", "2n", 0.2668, 0.5, 0.6657], ["O", "1a", 0, 0, 0], ["O", "1h", 0.5, 0.5, 0.5], ["O", "2m", 0.0203, 0, 0.6663], ["O", "2n", 0.5054, 0.5, 0.8282]], "relaxed_in": "r²SCAN+rVV10", "starting_structure": "a calculated one from the Alexandria database"}, "values": {"electron_mass_mₑ": 0.38, "electron_density_of_states_mass_mₑ": 0.37, "effective_density_of_conduction_states_at_300_K_per_cm3": 5.7e+18, "conduction_bottom_at": "Γ", "distance_to_the_next_conduction_band_eV": 0.8, "hole_mass_mₑ": 5.2, "hole_masses_by_direction_mₑ": {"along a": 4.0, "along b": 5.4, "along c": 7.1}, "hole_density_of_states_mass_mₑ": 6.1, "effective_density_of_valence_states_at_300_K_per_cm3": 3.8e+20, "valence_top_at": "zone-boundary point k = (0, 0.5, 0.5)", "distance_to_the_next_valence_band_eV": 0.0}, "ground_state": {"method": "r²SCAN+rVV10", "program": "dft", "energy_above_hull_meV_per_atom": 7, "magnetic_order": "none"}, "notes_on_the_results": {"notes": ["A check of the slopes at some points suggests that the interpolation makes the holes about 8% too heavy.", "The remaining notes are on the crystal's structure and ground state.", "The crystal's relaxation moved far from the starting structure."]}, "run_times": {"this_property": ["r²SCAN+rVV10 single point with band energies, 6 runs (18 atoms, 24 k-points): from 5 s (bands at 46 k-points) to 27 s (bands at 264 k-points) on 16 vCPUs, summing to 88 s.", "BoltzTraP2, band interpolation and Boltzmann transport (18 atoms, 20 bands, 598 irreducible k-points): 22 s on 4 vCPUs (Intel Xeon).", "Together these used 25 vCPU-minutes."]}}